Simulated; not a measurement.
{"formula": "Pb8Ti8O23", "space_group": "Pm", "property": "band gap under pressure", "method": {"name": "r²SCAN+U (U = 1.4 eV on Ti), from cells of slightly less and more volume with the shape and atoms relaxed, at 0 K", "program": "dft", "known_error": "In our tests of r²SCAN on nine mostly stiff crystals without moments, the gap's dE/d ln V was on average 1.0 eV from the measured one and its dE/dP 7 meV per GPa, though a soft crystal's error per GPa can be many times that."}, "notes": ["The slopes leave out spin–orbit coupling, which can change them.", "The remaining notes are on the crystal's structure and ground state.", "In our tests on oxides, the gap in r²SCAN with a U missed measured ones by 0.5 eV on average, and was about as often too wide as too narrow."], "caution": "The crystal's structure or ground state is in some doubt; see the notes after the results.", "structure": {"cell": {"a": 11.626, "b": 3.878, "c": 12.365, "beta": 111}, "sites": [["Pb", "1a", 0, 0, 0], ["Pb", "1a", 0.123, 0, 0.7565], ["Pb", "1a", 0.2516, 0, 0.5049], ["Pb", "1a", 0.3752, 0, 0.2537], ["Pb", "1a", 0.4993, 0, 0.0043], ["Pb", "1a", 0.6279, 0, 0.7559], ["Pb", "1a", 0.7531, 0, 0.5075], ["Pb", "1a", 0.8759, 0, 0.2547], ["Ti", "1b", 0.019, 0.5, 0.5158], ["Ti", "1b", 0.1417, 0.5, 0.2647], ["Ti", "1b", 0.2645, 0.5, 0.014], ["Ti", "1b", 0.3921, 0.5, 0.7655], ["Ti", "1b", 0.5194, 0.5, 0.5172], ["Ti", "1b", 0.6429, 0.5, 0.267], ["Ti", "1b", 0.7674, 0.5, 0.0169], ["Ti", "1b", 0.8984, 0.5, 0.7697], ["O", "1a", 0.0528, 0, 0.5413], ["O", "1a", 0.1782, 0, 0.2899], ["O", "1a", 0.301, 0, 0.0388], ["O", "1a", 0.4276, 0, 0.7902], ["O", "1a", 0.556, 0, 0.5416], ["O", "1a", 0.6787, 0, 0.2892], ["O", "1a", 0.8036, 0, 0.0375], ["O", "1b", -0.0094, 0.5, 0.1646], ["O", "1b", 0.1161, 0.5, 0.4149], ["O", "1b", 0.1114, 0.5, 0.912], ["O", "1b", 0.24, 0.5, 0.1636], ["O", "1b", 0.2412, 0.5, 0.6642], ["O", "1b", 0.364, 0.5, 0.915], ["O", "1b", 0.3683, 0.5, 0.4162], ["O", "1b", 0.4918, 0.5, 0.6657], ["O", "1b", 0.4915, 0.5, 0.1663], ["O", "1b", 0.6178, 0.5, 0.4161], ["O", "1b", 0.616, 0.5, 0.9166], ["O", "1b", 0.7414, 0.5, 0.1647], ["O", "1b", 0.7461, 0.5, 0.6681], ["O", "1b", 0.8651, 0.5, 0.9124], ["O", "1b", 0.868, 0.5, 0.4149], ["O", "1b", 0.9894, 0.5, 0.6656]], "relaxed_in": "r²SCAN+U (U = 1.4 eV on Ti)", "starting_structure": "a calculated one from the Alexandria database"}, "values": {"gap_slope_with_pressure_meV_per_GPa": -461, "gap_slope_with_log_volume_eV": 9.55, "least_direct_gap_slope_with_log_volume_eV": null, "hydrostatic_bulk_modulus_GPa": 20.7}, "ground_state": {"method": "r²SCAN+U", "program": "dft", "energy_above_hull_meV_per_atom": 69, "band_gap_eV": 0.25, "band_gap_with_spin_orbit_eV": 0.36, "magnetic_order": "none"}, "notes_on_the_results": {"notes": ["With 1% less and more volume (steps of 0.01 in ln V), and the shape and atoms relaxed, the pressure changes by +0.23 and −0.18 GPa, which is a bulk modulus of 20.7 GPa. Each 1% of volume changes a by 0.73%, b by −0.24% and c by −0.05%, and the angles too.", "The r²SCAN+U gap changes by −97 meV when squeezed and by +94 meV when stretched, so dE/d ln V is 9.55 eV and dE/dP is −461.2 meV per GPa.", "The least direct gap is given no slope, since the cell folds the bands of a smaller one.", "The remaining notes are on the crystal's structure and ground state.", "The ground state's band edges weren't searched for again with spin–orbit coupling, so its gap with that may be too wide."]}, "run_times": {"this_property": ["r²SCAN+U relaxation in a fixed cell, 9 runs (39 atoms, 80 k-points): from 1.8 min (6 steps) to 4.5 min (7 steps) on 16 vCPUs (Intel Xeon), summing to 27 min.", "r²SCAN+U single point with band energies, 3 runs (39 atoms, 80 k-points, bands at 99 k-points): 69 s to 2.7 min each on 16 vCPUs (Intel Xeon), summing to 5.4 min.", "Together these used 8.6 vCPU-hours."]}}